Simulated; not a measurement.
{"material": "amorphous Be₀.₈Al₀.₂O₁.₁ on InGaAs₂", "family": "amorphous insulators on silicon, germanium and other cubic channels", "design": {"channel": "InGaAs2", "host": "Be", "guest": "Al", "share": 0.2, "nitrogen": 0}, "what": "one periodic stack of amorphous Be₀.₈Al₀.₂O₁.₁ and InGaAs₂(001), with two interfaces", "formula": "Al18Be72Ga24In24As40O111", "method": "A stack is periodic, with two abrupt interfaces on InGaAs₂(001), and has no native oxide, interlayer, hydrogen or fixed charge. Both of the channel's faces end in Ga and In. The insulator has just enough extra anions to take the electrons of the faces' cut bonds. The channel is an unstrained, ordered cell of eight atoms, and not a random alloy. The insulator was melted and quenched between the faces by the learned potential PET-MAD, with every mass set to 25 u, under restraints that keep the channel whole, its back bonds free of anions, the anions apart and the film unpolarised. Then r²SCAN relaxed it for up to about eight steps at one k-point, with the channel's inner planes held, and lined up the two sides by the potentials at their atoms. The insulator's edges are medians over 6 cells of the glass alone, which PET-MAD quenched and r²SCAN relaxed. They are from PBE0 with 1/ε∞ of exact exchange, in one snapshot of PET-MAD's zero-point and 300 K vibrations. The channel's edges are HSE06's at r²SCAN's lattice, with the valence edge raised as spin–orbit coupling raises r²SCAN's. The code is our DFT code, but for the channel's lattice and spin–orbit shift and the glass's ε∞, which are VASP's.", "check_against_measurements": {"summary": "This method failed its check, against internal photoemission from one group on 12 channels and photoemission from seven groups on silicon. Between channels, a change in the insulator's conduction edge over the channel's valence edge was 0.68 eV off (root mean square), where 0.5 was allowed and predicting no change gives 0.70. A change of insulator was 0.69 eV off for electrons, against 0.64, and 0.87 for holes, against 0.92. Without silica, both were about twice as far off as predicting no change. Against internal photoemission, the conduction edges of insulators other than silica lay 0.5 eV too low on silicon, on average, and 0.5 eV too high on germanium. Barriers for holes were 0.7 eV too high on average, and Al₂O₃'s and HfO₂'s on silicon 0.9 to 2.3 eV too high. Nine of the alloy channels weren't compared, SiGe among them. The channel's gap, which the barrier for electrons subtracts, is unchecked, as are the density, the permittivity and the bonds.", "properties": {}}, "caveats": ["The potential feels no long-range field, and it sets where the ions near the interface end up, and so the interface's dipole. Melting eight pairs again in r²SCAN moved their mean barriers by up to 0.7 eV, and the standard errors leave that out.", "A stack has a gap if r²SCAN gives it over 0.3 eV at its one k-point. The others are averaged in, and the mean is unsound if they are the majority.", "By our own rule, a cell is partly crystallised if its cations' strongest Bragg peak is over half a perfect crystal's. Glassy ones have 0.15 to 0.4 of it, and some lie between.", "The hybrid's gaps of these glasses can miss those of real films by about 2 eV either way. Silica's is 9.9 eV against a measured 8.9 (Afanas'ev and Stesmans, 2000)."], "this_stack": {"electron_barrier_ev": 3.989, "hole_barrier_ev": 3.492, "r2scan_gap_at_one_k_point_ev": 1.304}, "mean_of_all_stacks": {"electron_barrier_ev": 3.796, "hole_barrier_ev": 3.685, "percent_with_a_gap": 100.0}, "partly_crystallised": false, "strongest_bragg_peak_of_the_cations": 0.149, "mean_atom_of_the_channel_faces": {"bonds_to_insulator_anions": 2.125, "bonds_to_insulator_cations": 0.25, "bonds_along_the_face": 0.0, "share_with_under_four_bonds": 0.062}, "largest_force_left_ev_angstrom": 0.031, "quench_ps": 14.7, "structure_from_learned_potential": {"lattice_angstrom": [[11.782, 0.0, 0.0], [0.0, 11.782, 0.0], [0.0, 0.0, 31.172]], "sites_fractional": [["Ga", 0.9802, 0.9743, 0.472], ["In", 0.321, 0.309, 0.4678], ["Ga", 0.0035, 0.4948, 0.4641], ["In", 0.2602, 0.7595, 0.473], ["Ga", 0.4896, 0.9721, 0.4748], ["In", 0.7842, 0.2943, 0.4648], ["Ga", 0.5188, 0.522, 0.4633], ["In", 0.7513, 0.7269, 0.4826], ["As", 0.1329, 0.3712, 0.426], ["As", 0.4, 0.1288, 0.4288], ["As", 0.1138, 0.8702, 0.4257], ["As", 0.3864, 0.6368, 0.4222], ["As", 0.6237, 0.3849, 0.4195], ["As", 0.8913, 0.1287, 0.4268], ["As", 0.626, 0.8666, 0.4302], ["As", 0.8885, 0.6315, 0.425], ["Ga", 0.0042, 0.2463, 0.3778], ["In", 0.2516, 0.0049, 0.3808], ["Ga", 0.0023, 0.7529, 0.3769], ["In", 0.2551, 0.5068, 0.3766], ["Ga", 0.5062, 0.2526, 0.3769], ["In", 0.751, 0.0026, 0.3807], ["Ga", 0.5062, 0.7577, 0.3779], ["In", 0.7584, 0.5101, 0.3753], ["As", 0.1151, 0.125, 0.3307], ["As", 0.385, 0.375, 0.3307], ["As", 0.1151, 0.625, 0.3307], ["As", 0.385, 0.875, 0.3307], ["As", 0.6151, 0.125, 0.3307], ["As", 0.885, 0.375, 0.3307], ["As", 0.6151, 0.625, 0.3307], ["As", 0.885, 0.875, 0.3307], ["Ga", 0.0, 0.0, 0.2835], ["In", 0.25, 0.25, 0.2835], ["Ga", 0.0, 0.5, 0.2835], ["In", 0.25, 0.75, 0.2835], ["Ga", 0.5, 0.0, 0.2835], ["In", 0.75, 0.25, 0.2835], ["Ga", 0.5, 0.5, 0.2835], ["In", 0.75, 0.75, 0.2835], ["As", 0.1151, 0.375, 0.2362], ["As", 0.385, 0.125, 0.2362], ["As", 0.1151, 0.875, 0.2362], ["As", 0.385, 0.625, 0.2362], ["As", 0.6151, 0.375, 0.2362], ["As", 0.885, 0.125, 0.2362], ["As", 0.6151, 0.875, 0.2362], ["As", 0.885, 0.625, 0.2362], ["Ga", 0.0, 0.25, 0.189], ["In", 0.25, 0.0, 0.189], ["Ga", 0.0, 0.75, 0.189], ["In", 0.25, 0.5, 0.189], ["Ga", 0.5, 0.25, 0.189], ["In", 0.75, 0.0, 0.189], ["Ga", 0.5, 0.75, 0.189], ["In", 0.75, 0.5, 0.189], ["As", 0.1151, 0.125, 0.1417], ["As", 0.385, 0.375, 0.1417], ["As", 0.1151, 0.625, 0.1417], ["As", 0.385, 0.875, 0.1417], ["As", 0.6151, 0.125, 0.1417], ["As", 0.885, 0.375, 0.1417], ["As", 0.6151, 0.625, 0.1417], ["As", 0.885, 0.875, 0.1417], ["Ga", 0.9985, 0.0019, 0.0947], ["In", 0.2504, 0.2512, 0.0952], ["Ga", 0.9984, 0.4988, 0.0968], ["In", 0.2557, 0.7479, 0.0947], ["Ga", 0.4962, 0.006, 0.0941], ["In", 0.7521, 0.2482, 0.0924], ["Ga", 0.5047, 0.5025, 0.0913], ["In", 0.7476, 0.7471, 0.0939], ["As", 0.1142, 0.378, 0.0507], ["As", 0.3823, 0.1333, 0.0458], ["As", 0.1197, 0.8801, 0.0509], ["As", 0.3924, 0.6347, 0.0432], ["As", 0.6311, 0.3805, 0.042], ["As", 0.8917, 0.1252, 0.0436], ["As", 0.6176, 0.8833, 0.0488], ["As", 0.8803, 0.6119, 0.0481], ["Ga", 0.0178, 0.2512, 0.9988], ["In", 0.2428, 0.0075, 0.0005], ["Ga", 0.0002, 0.7483, 0.0117], ["In", 0.2248, 0.5282, 0.0071], ["Ga", 0.5187, 0.2437, 0.0005], ["In", 0.7559, 0.9948, 0.9987], ["Ga", 0.4826, 0.7972, 0.0002], ["In", 0.8049, 0.4595, 0.9913], ["Be", 0.8833, 0.1638, 0.8847], ["O", 0.6507, 0.4121, 0.7738], ["Be", 0.2638, 0.7496, 0.6703], ["O", 0.6671, 0.8478, 0.8726], ["O", 0.4888, 0.7709, 0.7228], ["Be", 0.6277, 0.4883, 0.6718], ["O", 0.5609, 0.6049, 0.6631], ["Be", 0.3752, 0.5493, 0.7714], ["Be", 0.5467, 0.2802, 0.9128], ["Be", 0.4471, 0.4278, 0.7046], ["O", 0.3221, 0.4021, 0.6943], ["O", 0.9153, 0.9631, 0.6633], ["Be", 0.3972, 0.4294, 0.8376], ["Be", 0.6095, 0.2718, 0.6787], ["O", 0.5721, 0.1757, 0.7659], ["O", 0.9327, 0.349, 0.9647], ["Be", 0.358, 0.8276, 0.8421], ["O", 0.9366, 0.3462, 0.6512], ["Be", 0.6007, 0.7614, 0.7514], ["Be", 0.9491, 0.4694, 0.7391], ["Al", 0.8629, 0.2525, 0.6886], ["Be", 0.5953, 0.8792, 0.8259], ["Be", 0.7302, 0.3107, 0.874], ["O", 0.219, 0.9873, 0.9337], ["Al", 0.783, 0.6411, 0.6953], ["O", 0.7852, 0.1326, 0.7777], ["O", 0.5592, 0.1548, 0.901], ["Be", 0.3382, 0.2485, 0.791], ["Be", 0.0095, 0.1175, 0.5481], ["O", 0.0742, 0.8746, 0.6111], ["O", 0.7178, 0.7711, 0.7136], ["Be", 0.8444, 0.5811, 0.9046], ["Be", 0.6931, 0.1747, 0.7474], ["Be", 0.2375, 0.9826, 0.685], ["O", 0.5636, 0.0124, 0.8305], ["Be", 0.5678, 0.0984, 0.5573], ["Al", 0.1257, 0.7719, 0.8107], ["O", 0.8778, 0.894, 0.8953], ["Be", 0.9902, 0.8928, 0.7828], ["Be", 0.8021, 0.0288, 0.6629], ["Be", 0.2007, 0.1983, 0.6029], ["Be", 0.3978, 0.4292, 0.9337], ["O", 0.8727, 0.9279, 0.5805], ["O", 0.714, 0.2623, 0.711], ["Al", 0.5257, 0.6531, 0.8235], ["Be", 0.735, 0.1303, 0.8244], ["O", 0.8313, 0.7189, 0.5453], ["O", 0.485, 0.9965, 0.6255], ["Be", 0.4588, 0.6794, 0.9264], ["O", 0.479, 0.7956, 0.8272], ["Be", 0.3857, 0.9196, 0.5432], ["O", 0.3637, 0.8804, 0.9786], ["Be", 0.5929, 0.8712, 0.9191], ["O", 0.4407, 0.335, 0.8083], ["Be", 0.6656, 0.8499, 0.6733], ["O", 0.8838, 0.1363, 0.5467], ["O", 0.3266, 0.1625, 0.5996], ["Be", 0.103, 0.5578, 0.623], ["Be", 0.6282, 0.679, 0.6304], ["Al", 0.2541, 0.5325, 0.7004], ["Be", 0.96, 0.6953, 0.7577], ["Be", 0.1492, 0.5852, 0.5439], ["O", 0.4764, 0.5477, 0.9314], ["Be", 0.2681, 0.2933, 0.7136], ["Be", 0.1952, 0.8686, 0.5939], ["Be", 0.4308, 0.4543, 0.5485], ["O", 0.2895, 0.8628, 0.6977], ["O", 0.2512, 0.7438, 0.8365], ["O", 0.1134, 0.129, 0.5783], ["O", 0.7533, 0.2919, 0.5897], ["Be", 0.8141, 0.0394, 0.5686], ["Be", 0.4675, 0.6507, 0.6963], ["Be", 0.5058, 0.8716, 0.6102], ["Be", 0.9982, 0.0315, 0.6915], ["Al", 0.1275, 0.2586, 0.84], ["O", 0.4716, 0.32, 0.9509], ["O", 0.5505, 0.7618, 0.9466], ["O", 0.6918, 0.9714, 0.9355], ["Be", 0.9325, 0.8391, 0.9359], ["O", 0.1794, 0.5221, 0.5868], ["O", 0.5955, 0.1785, 0.6465], ["Be", 0.2927, 0.0662, 0.8469], ["O", 0.417, 0.4326, 0.4953], ["Be", 0.409, 0.8732, 0.7219], ["O", 0.1193, 0.7417, 0.6874], ["O", 0.1183, 0.5112, 0.6722], ["O", 0.9667, 0.0153, 0.7993], ["O", 0.6528, 0.6143, 0.584], ["O", 0.5168, 0.2197, 0.5602], ["O", 0.7457, 0.5448, 0.9354], ["O", 0.5707, 0.4341, 0.5579], ["O", 0.0945, 0.3481, 0.8862], ["Be", 0.6409, 0.4821, 0.5958], ["Be", 0.5894, 0.0489, 0.6489], ["Be", 0.5649, 0.5901, 0.5467], ["Be", 0.5903, 0.0707, 0.9391], ["O", 0.8577, 0.2909, 0.8882], ["Be", 0.5205, 0.0502, 0.8754], ["Be", 0.2373, 0.4042, 0.5936], ["O", 0.4993, 0.0074, 0.532], ["Be", 0.87, 0.8444, 0.5431], ["O", 0.3441, 0.2145, 0.7398], ["Be", 0.1072, 0.3245, 0.7656], ["Be", 0.3682, 0.1011, 0.7187], ["Al", 0.0614, 0.6176, 0.9263], ["O", 0.0687, 0.0359, 0.5142], ["Al", 0.5817, 0.3016, 0.7989], ["O", 0.3667, 0.1259, 0.8142], ["Be", 0.7749, 0.2104, 0.552], ["O", 0.1803, 0.5842, 0.8938], ["O", 0.6819, 0.2462, 0.8357], ["O", 0.9294, 0.61, 0.7176], ["O", 0.7841, 0.6766, 0.6417], ["Be", 0.6105, 0.3077, 0.5493], ["O", 0.6137, 0.6261, 0.8687], ["O", 0.8972, 0.8093, 0.7631], ["O", 0.269, 0.4386, 0.9535], ["Be", 0.2628, 0.6814, 0.8798], ["O", 0.1149, 0.979, 0.6972], ["O", 0.2294, 0.686, 0.533], ["Be", 0.7687, 0.8297, 0.7565], ["Be", 0.933, 0.4753, 0.5367], ["O", 0.0568, 0.4504, 0.7637], ["O", 0.0557, 0.6543, 0.7884], ["O", 0.0952, 0.638, 0.981], ["Be", 0.1626, 0.0302, 0.55], ["Be", 0.9571, 0.3751, 0.9121], ["O", 0.7129, 0.4525, 0.6348], ["O", 0.7073, 0.5217, 0.7145], ["Be", 0.4026, 0.251, 0.5786], ["O", 0.0092, 0.7498, 0.9143], ["O", 0.2548, 0.9463, 0.5623], ["Be", 0.8212, 0.3924, 0.6132], ["O", 0.1168, 0.8611, 0.7665], ["Al", 0.4839, 0.0669, 0.7871], ["Be", 0.6077, 0.5296, 0.7534], ["O", 0.1169, 0.1636, 0.9677], ["Be", 0.0949, 0.7606, 0.6347], ["O", 0.9036, 0.8491, 0.9822], ["Al", 0.3471, 0.9042, 0.9199], ["O", 0.8702, 0.8832, 0.4955], ["O", 0.3669, 0.8854, 0.4923], ["O", 0.8721, 0.3712, 0.7315], ["O", 0.0232, 0.2401, 0.7984], ["O", 0.6288, 0.377, 0.8954], ["Be", 0.1274, 0.5515, 0.7746], ["O", 0.8729, 0.4923, 0.5794], ["O", 0.3172, 0.0776, 0.6742], ["O", 0.6626, 0.8569, 0.7823], ["O", 0.1978, 0.1433, 0.8672], ["O", 0.1357, 0.2956, 0.7136], ["Al", 0.9352, 0.1422, 0.7722], ["O", 0.354, 0.7457, 0.9068], ["O", 0.9956, 0.0922, 0.8911], ["O", 0.3487, 0.407, 0.882], ["O", 0.4316, 0.5888, 0.5592], ["O", 0.4673, 0.5322, 0.7355], ["O", 0.5983, 0.8065, 0.6342], ["O", 0.3352, 0.6419, 0.6792], ["O", 0.895, 0.4103, 0.4949], ["O", 0.4304, 0.8193, 0.5742], ["Be", 0.7087, 0.7208, 0.8702], ["O", 0.2425, 0.7563, 0.6169], ["O", 0.9485, 0.1405, 0.7158], ["Be", 0.9548, 0.9223, 0.6191], ["Al", 0.9457, 0.9828, 0.8546], ["O", 0.4131, 0.5546, 0.8193], ["O", 0.3227, 0.9439, 0.8618], ["O", 0.4292, 0.9963, 0.7416], ["O", 0.6104, 0.1245, 0.9837], ["O", 0.8139, 0.1518, 0.6487], ["O", 0.6085, 0.6123, 0.4985], ["Al", 0.3407, 0.6998, 0.574], ["O", 0.2183, 0.3137, 0.8], ["Be", 0.143, 0.8566, 0.7175], ["O", 0.0097, 0.8407, 0.8381], ["Al", 0.809, 0.6273, 0.5896], ["O", 0.6836, 0.9794, 0.6731], ["Al", 0.0814, 0.3548, 0.6653], ["O", 0.693, 0.2494, 0.5158], ["Al", 0.2127, 0.4356, 0.9012], ["Be", 0.0329, 0.6355, 0.6802], ["Be", 0.3814, 0.0779, 0.6307], ["O", 0.1694, 0.318, 0.6217], ["O", 0.0179, 0.6526, 0.6287], ["Al", 0.1325, 0.1025, 0.9166], ["O", 0.8317, 0.681, 0.8725], ["O", 0.4918, 0.9631, 0.9136], ["Al", 0.6132, 0.5209, 0.9104], ["O", 0.8033, 0.0667, 0.8615], ["O", 0.9565, 0.5165, 0.912], ["Be", 0.9311, 0.7725, 0.8733], ["O", 0.547, 0.3823, 0.682], ["O", 0.3455, 0.369, 0.5708], ["Be", 0.7402, 0.3938, 0.7356], ["O", 0.6118, 0.6452, 0.7783], ["O", 0.0448, 0.5408, 0.5198], ["O", 0.2496, 0.56, 0.7567], ["Be", 0.7121, 0.186, 0.6182], ["Be", 0.7554, 0.9478, 0.8912], ["O", 0.6936, 0.087, 0.5772]]}, "structure_after_r2scan": {"lattice_angstrom": [[11.782, 0.0, 0.0], [0.0, 11.782, 0.0], [0.0, 0.0, 31.172]], "sites_fractional": [["Ga", 0.9721, 0.9697, 0.4723], ["In", 0.3141, 0.3022, 0.4706], ["Ga", 0.9968, 0.4904, 0.4644], ["In", 0.2533, 0.7546, 0.4732], ["Ga", 0.481, 0.9686, 0.4756], ["In", 0.7766, 0.2884, 0.4658], ["Ga", 0.5117, 0.5193, 0.4638], ["In", 0.7446, 0.7224, 0.4828], ["As", 0.1281, 0.3658, 0.4272], ["As", 0.3958, 0.1266, 0.4291], ["As", 0.1082, 0.8672, 0.4261], ["As", 0.3818, 0.6347, 0.4219], ["As", 0.6184, 0.382, 0.4204], ["As", 0.8871, 0.1262, 0.4272], ["As", 0.6199, 0.8633, 0.4311], ["As", 0.8847, 0.6296, 0.4254], ["Ga", 0.0013, 0.2442, 0.3783], ["In", 0.2484, 0.0021, 0.3816], ["Ga", 0.9992, 0.7498, 0.3769], ["In", 0.2505, 0.5013, 0.3775], ["Ga", 0.5033, 0.2506, 0.3772], ["In", 0.7471, 0.9988, 0.3814], ["Ga", 0.5038, 0.7554, 0.378], ["In", 0.7548, 0.5063, 0.376], ["As", 0.1151, 0.125, 0.3307], ["As", 0.385, 0.375, 0.3307], ["As", 0.1151, 0.625, 0.3307], ["As", 0.385, 0.875, 0.3307], ["As", 0.6151, 0.125, 0.3307], ["As", 0.885, 0.375, 0.3307], ["As", 0.6151, 0.625, 0.3307], ["As", 0.885, 0.875, 0.3307], ["Ga", 0.0, 0.0, 0.2835], ["In", 0.25, 0.25, 0.2835], ["Ga", 0.0, 0.5, 0.2835], ["In", 0.25, 0.75, 0.2835], ["Ga", 0.5, 0.0, 0.2835], ["In", 0.75, 0.25, 0.2835], ["Ga", 0.5, 0.5, 0.2835], ["In", 0.75, 0.75, 0.2835], ["As", 0.1151, 0.375, 0.2362], ["As", 0.385, 0.125, 0.2362], ["As", 0.1151, 0.875, 0.2362], ["As", 0.385, 0.625, 0.2362], ["As", 0.6151, 0.375, 0.2362], ["As", 0.885, 0.125, 0.2362], ["As", 0.6151, 0.875, 0.2362], ["As", 0.885, 0.625, 0.2362], ["Ga", 0.0, 0.25, 0.189], ["In", 0.25, 0.0, 0.189], ["Ga", 0.0, 0.75, 0.189], ["In", 0.25, 0.5, 0.189], ["Ga", 0.5, 0.25, 0.189], ["In", 0.75, 0.0, 0.189], ["Ga", 0.5, 0.75, 0.189], ["In", 0.75, 0.5, 0.189], ["As", 0.1151, 0.125, 0.1417], ["As", 0.385, 0.375, 0.1417], ["As", 0.1151, 0.625, 0.1417], ["As", 0.385, 0.875, 0.1417], ["As", 0.6151, 0.125, 0.1417], ["As", 0.885, 0.375, 0.1417], ["As", 0.6151, 0.625, 0.1417], ["As", 0.885, 0.875, 0.1417], ["Ga", 0.9985, 0.0016, 0.0948], ["In", 0.2513, 0.2501, 0.0947], ["Ga", 0.9979, 0.4985, 0.0964], ["In", 0.2553, 0.7477, 0.0946], ["Ga", 0.4961, 0.0057, 0.0939], ["In", 0.751, 0.2485, 0.0921], ["Ga", 0.5041, 0.5021, 0.0917], ["In", 0.747, 0.747, 0.0937], ["As", 0.1114, 0.3749, 0.0507], ["As", 0.3818, 0.1297, 0.0448], ["As", 0.1177, 0.8784, 0.0508], ["As", 0.3906, 0.6321, 0.0431], ["As", 0.6289, 0.3827, 0.0424], ["As", 0.8899, 0.122, 0.0441], ["As", 0.6136, 0.8802, 0.0484], ["As", 0.877, 0.6097, 0.0479], ["Ga", 0.015, 0.2467, 0.999], ["In", 0.2389, 0.0052, 0.9998], ["Ga", 0.9978, 0.746, 0.0121], ["In", 0.2212, 0.5261, 0.0076], ["Ga", 0.5185, 0.2433, 0.0013], ["In", 0.7582, 0.9858, 0.9994], ["Ga", 0.4764, 0.7948, 0.9998], ["In", 0.8027, 0.4557, 0.9908], ["Be", 0.8739, 0.1562, 0.8854], ["O", 0.6421, 0.4053, 0.7747], ["Be", 0.2553, 0.7433, 0.6707], ["O", 0.659, 0.8418, 0.8733], ["O", 0.4796, 0.7646, 0.7235], ["Be", 0.6177, 0.4811, 0.6724], ["O", 0.5504, 0.5972, 0.6637], ["Be", 0.3651, 0.5418, 0.7721], ["Be", 0.5373, 0.2748, 0.9134], ["Be", 0.437, 0.4204, 0.7053], ["O", 0.3124, 0.3952, 0.6948], ["O", 0.9042, 0.9545, 0.6643], ["Be", 0.3885, 0.4226, 0.8385], ["Be", 0.5989, 0.2635, 0.6799], ["O", 0.5627, 0.1695, 0.7663], ["O", 0.9283, 0.343, 0.9652], ["Be", 0.3462, 0.8216, 0.8398], ["O", 0.9272, 0.3365, 0.6512], ["Be", 0.591, 0.7541, 0.7522], ["Be", 0.9395, 0.4618, 0.7397], ["Al", 0.8531, 0.2446, 0.6888], ["Be", 0.5867, 0.874, 0.8263], ["Be", 0.7211, 0.3039, 0.8742], ["O", 0.2102, 0.9796, 0.9335], ["Al", 0.7741, 0.6333, 0.6958], ["O", 0.7749, 0.1246, 0.7786], ["O", 0.5528, 0.1476, 0.9033], ["Be", 0.3288, 0.242, 0.792], ["Be", 0.001, 0.1117, 0.5484], ["O", 0.064, 0.867, 0.6118], ["O", 0.7084, 0.7629, 0.7144], ["Be", 0.8363, 0.5748, 0.9047], ["Be", 0.6838, 0.167, 0.7478], ["Be", 0.227, 0.9759, 0.6863], ["O", 0.5586, 0.009, 0.8312], ["Be", 0.5591, 0.0921, 0.5581], ["Al", 0.1162, 0.7627, 0.8117], ["O", 0.8684, 0.8873, 0.8962], ["Be", 0.9804, 0.8848, 0.7834], ["Be", 0.7912, 0.0211, 0.6645], ["Be", 0.1924, 0.192, 0.604], ["Be", 0.3898, 0.4235, 0.9346], ["O", 0.8628, 0.9201, 0.5814], ["O", 0.7047, 0.2548, 0.7114], ["Al", 0.5158, 0.647, 0.8242], ["Be", 0.722, 0.1206, 0.8251], ["O", 0.823, 0.7123, 0.5459], ["O", 0.4731, 0.9878, 0.6281], ["Be", 0.4494, 0.6725, 0.9278], ["O", 0.4694, 0.79, 0.8273], ["Be", 0.3769, 0.9133, 0.5439], ["O", 0.3578, 0.8777, 0.9785], ["Be", 0.5793, 0.8651, 0.9184], ["O", 0.4317, 0.3279, 0.8094], ["Be", 0.6551, 0.8422, 0.6749], ["O", 0.8748, 0.1295, 0.5477], ["O", 0.3185, 0.1565, 0.6007], ["Be", 0.0937, 0.5496, 0.6235], ["Be", 0.6182, 0.6724, 0.6314], ["Al", 0.244, 0.5253, 0.701], ["Be", 0.9506, 0.6871, 0.7586], ["Be", 0.141, 0.5794, 0.5443], ["O", 0.4689, 0.5411, 0.9329], ["Be", 0.2585, 0.2861, 0.714], ["Be", 0.1849, 0.8614, 0.5941], ["Be", 0.4231, 0.4482, 0.5484], ["O", 0.2805, 0.8563, 0.6983], ["O", 0.2434, 0.7326, 0.8362], ["O", 0.1048, 0.1241, 0.5789], ["O", 0.737, 0.2834, 0.59], ["Be", 0.8055, 0.0317, 0.5696], ["Be", 0.4574, 0.644, 0.6967], ["Be", 0.4954, 0.8645, 0.6116], ["Be", 0.9875, 0.0233, 0.6924], ["Al", 0.1176, 0.2512, 0.8403], ["O", 0.4642, 0.3147, 0.9518], ["O", 0.5429, 0.7557, 0.9467], ["O", 0.6832, 0.9698, 0.9362], ["Be", 0.9247, 0.8345, 0.9367], ["O", 0.1712, 0.5157, 0.5872], ["O", 0.5839, 0.1692, 0.6481], ["Be", 0.2814, 0.0576, 0.8466], ["O", 0.4089, 0.4311, 0.4953], ["Be", 0.3999, 0.8673, 0.7224], ["O", 0.109, 0.7349, 0.6881], ["O", 0.1084, 0.5032, 0.6727], ["O", 0.9567, 0.007, 0.8], ["O", 0.6421, 0.6097, 0.5847], ["O", 0.5098, 0.2132, 0.5621], ["O", 0.7377, 0.5397, 0.9357], ["O", 0.5617, 0.4271, 0.5588], ["O", 0.0855, 0.3405, 0.887], ["Be", 0.6283, 0.4779, 0.5966], ["Be", 0.5774, 0.0399, 0.6517], ["Be", 0.5552, 0.588, 0.5471], ["Be", 0.6061, 0.0816, 0.9412], ["O", 0.848, 0.2835, 0.8892], ["Be", 0.5141, 0.0423, 0.8771], ["Be", 0.2285, 0.3975, 0.5936], ["O", 0.4897, 0.002, 0.5331], ["Be", 0.8623, 0.8374, 0.5436], ["O", 0.3347, 0.2086, 0.7408], ["Be", 0.0978, 0.3166, 0.766], ["Be", 0.358, 0.0952, 0.7198], ["Al", 0.0536, 0.611, 0.9272], ["O", 0.061, 0.0315, 0.5145], ["Al", 0.5724, 0.295, 0.7995], ["O", 0.3582, 0.1188, 0.8152], ["Be", 0.7637, 0.2005, 0.5524], ["O", 0.1705, 0.5759, 0.894], ["O", 0.6713, 0.238, 0.8365], ["O", 0.9204, 0.6027, 0.7183], ["O", 0.7748, 0.6693, 0.6422], ["Be", 0.6063, 0.3011, 0.5523], ["O", 0.6043, 0.6205, 0.8694], ["O", 0.8872, 0.8009, 0.7641], ["O", 0.2609, 0.433, 0.9543], ["Be", 0.255, 0.6717, 0.8799], ["O", 0.1044, 0.9714, 0.6985], ["O", 0.2206, 0.6807, 0.5334], ["Be", 0.7593, 0.8221, 0.7569], ["Be", 0.9233, 0.4705, 0.5367], ["O", 0.0466, 0.4422, 0.7644], ["O", 0.045, 0.6451, 0.7897], ["O", 0.0906, 0.6341, 0.9816], ["Be", 0.1547, 0.026, 0.5502], ["Be", 0.9496, 0.3677, 0.9124], ["O", 0.7019, 0.4465, 0.635], ["O", 0.6975, 0.5148, 0.7149], ["Be", 0.3941, 0.2442, 0.5789], ["O", 0.9987, 0.7425, 0.9159], ["O", 0.2448, 0.9399, 0.5627], ["Be", 0.8074, 0.385, 0.6126], ["O", 0.1065, 0.8516, 0.7674], ["Al", 0.4754, 0.0609, 0.7879], ["Be", 0.5978, 0.5223, 0.7541], ["O", 0.1126, 0.1568, 0.9681], ["Be", 0.0858, 0.753, 0.6352], ["O", 0.8984, 0.8481, 0.9832], ["Al", 0.3359, 0.8947, 0.9187], ["O", 0.8634, 0.8773, 0.4962], ["O", 0.3606, 0.8793, 0.493], ["O", 0.8622, 0.3643, 0.7316], ["O", 0.0136, 0.2317, 0.7989], ["O", 0.6199, 0.371, 0.8958], ["Be", 0.1178, 0.5426, 0.7759], ["O", 0.8604, 0.4846, 0.5792], ["O", 0.3051, 0.0728, 0.6755], ["O", 0.6534, 0.8502, 0.7828], ["O", 0.188, 0.1363, 0.8673], ["O", 0.1263, 0.2878, 0.7141], ["Al", 0.9247, 0.1344, 0.7729], ["O", 0.3422, 0.7353, 0.9087], ["O", 0.9861, 0.0847, 0.8922], ["O", 0.3409, 0.4006, 0.883], ["O", 0.4229, 0.5828, 0.5599], ["O", 0.4574, 0.5245, 0.7363], ["O", 0.5888, 0.8, 0.6353], ["O", 0.3251, 0.6353, 0.6801], ["O", 0.8868, 0.4065, 0.4946], ["O", 0.4214, 0.8132, 0.575], ["Be", 0.6999, 0.7146, 0.8707], ["O", 0.2329, 0.7493, 0.6174], ["O", 0.9373, 0.1321, 0.7164], ["Be", 0.9443, 0.9134, 0.6201], ["Al", 0.9368, 0.9753, 0.8552], ["O", 0.4042, 0.5474, 0.8201], ["O", 0.3047, 0.9335, 0.8602], ["O", 0.4196, 0.9901, 0.7425], ["O", 0.6228, 0.1343, 0.9848], ["O", 0.8024, 0.1433, 0.6491], ["O", 0.6002, 0.6097, 0.4994], ["Al", 0.3315, 0.6934, 0.5744], ["O", 0.2086, 0.307, 0.8007], ["Be", 0.132, 0.8484, 0.7183], ["O", 0.0015, 0.8328, 0.8395], ["Al", 0.7983, 0.6207, 0.59], ["O", 0.6728, 0.972, 0.6758], ["Al", 0.0716, 0.3465, 0.6658], ["O", 0.6837, 0.2414, 0.5161], ["Al", 0.2043, 0.4277, 0.9019], ["Be", 0.0233, 0.6281, 0.6807], ["Be", 0.3714, 0.0718, 0.6322], ["O", 0.162, 0.3118, 0.6224], ["O", 0.0093, 0.6448, 0.6291], ["Al", 0.1242, 0.0951, 0.9168], ["O", 0.8228, 0.6743, 0.8726], ["O", 0.4777, 0.9482, 0.9096], ["Al", 0.6047, 0.5149, 0.911], ["O", 0.794, 0.0595, 0.8622], ["O", 0.948, 0.5102, 0.9132], ["Be", 0.9219, 0.7654, 0.8743], ["O", 0.5377, 0.3745, 0.6833], ["O", 0.335, 0.3609, 0.5693], ["Be", 0.7309, 0.3873, 0.7361], ["O", 0.6021, 0.638, 0.7791], ["O", 0.0359, 0.5354, 0.5205], ["O", 0.2395, 0.5518, 0.7573], ["Be", 0.6997, 0.1761, 0.619], ["Be", 0.7463, 0.9413, 0.8919], ["O", 0.6845, 0.0785, 0.5778]]}, "definitions": "The barrier for holes is the channel's valence edge less the insulator's, and that for electrons is the insulator's conduction edge less the channel's. By our own rule, the glass's valence edge passes over one filled level for every 20 anions, which in oxides usually puts it 0.2 to 0.7 eV under the highest, and with nitrogen can put it further. Its conduction edge passes over up to as many empty levels that are spread over fewer than ten atoms.", "run_times": ["r²SCAN and HSE06 on the channel's crystal in our DFT code (8 atoms): 279 s on 16 vCPUs (AMD EPYC).", "melt, quench and vibrations of the glass with PET-MAD, 6 runs (147 atoms): 2,526 to 6,368 s each on 4 vCPUs (AMD EPYC).", "r²SCAN relaxation of the glass in our DFT code, 6 runs (147 atoms): 114 to 233 s each on 16 vCPUs (AMD EPYC).", "levels of the glass in our DFT code, once with HSE06 and twice with dielectric-dependent PBE0, 6 runs (147 atoms): 139 to 283 s each on 16 vCPUs (AMD EPYC, Intel Xeon).", "melt and quench of the insulator on the channel with PET-MAD, 10 runs (289 atoms): 816 to 2,009 s each on 16 vCPUs (AMD EPYC, Intel Xeon).", "r²SCAN relaxation of the stack in our DFT code, 10 runs (289 atoms): 295 to 456 s each on 16 vCPUs (Intel Xeon)."]}